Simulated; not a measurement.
{"formula": "C6H10N8S2", "space_group": "C2/c", "property": "band gap", "method": {"name": "HSE06, without phonons or spin–orbit coupling, but for the values that name the coupling", "program": "dft", "known_error": "In our tests on crystals of molecules or rare-gas atoms, HSE06's gap was 2 to 4.6 eV narrower than our G₀W₀'s and 3.8 narrower than one measured band gap, though 0.3 above one edge of absorption."}, "notes": ["HSE06's band edges were sought on its k-mesh, at points where the ground state's bands lie at or near their edges, and where its own levels pointed to a narrower gap. So a place that symmetry doesn't fix is usually taken from those bands, and is only rough.", "Coordinates of k are in the reciprocal axes of the conventional cell."], "values": {"band_gap_eV": 5.0, "gap_type": "indirect", "valence_top_at": "near k = (0.5, 0, −0.44)", "conduction_bottom_at": "Γ", "least_direct_gap_eV": 5.1, "least_direct_gap_at": "near k = (0.41, 0.03, 0.46)", "band_gap_with_spin_orbit_eV": 5.0}, "structure": {"cell": {"a": 8.391, "b": 13.646, "c": 9.202, "beta": 91.56}, "sites": [["C", "8f", 0.0112, 0.1392, 0.0168], ["C", "8f", 0.0685, 0.4616, 0.1977], ["C", "8f", 0.2047, 0.1563, 0.6788], ["H", "8f", 0.061, 0.0906, 0.4176], ["H", "8f", 0.0665, 0.4725, 0.6308], ["H", "8f", 0.0686, 0.3969, 0.1284], ["H", "8f", 0.0713, 0.1929, 0.0864], ["H", "8f", 0.0984, 0.0968, 0.9576], ["N", "8f", 0.0921, 0.2899, 0.5961], ["N", "8f", 0.0927, 0.1914, 0.5848], ["N", "8f", 0.1996, 0.3122, 0.6933], ["N", "8f", 0.2276, 0.2686, 0.2521], ["S", "8f", 0.2409, 0.0323, 0.7023]], "relaxed_in": "r²SCAN+rVV10", "starting_structure": "a measured one from the Crystallography Open Database"}, "ground_state": {"method": "r²SCAN+rVV10", "program": "dft", "energy_above_hull_meV_per_atom": 294, "band_gap_eV": 4.03, "magnetic_order": "none"}, "notes_on_the_results": {"notes": ["Spin–orbit coupling doesn't change the gap in r²SCAN on this structure, and so is taken not to change HSE06's.", "The remaining notes are on the crystal's structure and ground state.", "Its volume ends 7% smaller than in the measured structure from which it began. The calculation leaves out thermal and zero-point expansion.", "The crystal's relaxation began in space group P-1 with 52 atoms in the primitive cell, and ended within 0.03 Å of the higher symmetry of space group C2/c."]}, "run_times": {"this_property": ["HSE06 single point with band energies (52 atoms, 12 k-points, bands at 8 k-points): 55 s on 16 vCPUs (Intel Xeon).", "r²SCAN single point, 2 runs (52 atoms): 11 s (3×3×3 k-mesh) and 21 s (80 k-points) on 16 vCPUs (Intel Xeon).", "r²SCAN single point with band energies, 3 runs (52 atoms, 3×3×3 k-mesh): from 10 s (bands at 15 k-points) to 30 s (bands at 107 k-points) on 16 vCPUs (Intel Xeon), summing to 66 s.", "r²SCAN+SOC single point with band energies (52 atoms, 3×3×3 k-mesh, with a search for the band edges over many further k-points): 28 s on 16 vCPUs (Intel Xeon).", "Together these used 48 vCPU-minutes.", "Of these, the runs added for a study of the band edges with spin–orbit coupling (methods run: r²SCAN, r²SCAN+SOC) used 34 vCPU-minutes.", "A calculation may also rest on runs that weren't added for it."]}}